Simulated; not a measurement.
{"formula": "Sc2FeB6", "space_group": "Pbam", "property": "Mössbauer parameters", "of": {"nucleus": "57Fe"}, "method": {"name": "r²SCAN", "program": "dft", "known_error": "In our tests its isomer shifts missed 37 measured ones by 0.07 mm/s on average, and its splittings were typically a quarter off, but far more in FeSi, FeP and FeSe and where d orbitals are nearly degenerate."}, "notes": ["The parameters are for atoms at rest. Velocities are for the γ ray of 14.41 keV. The splitting has the sign of eQVzz, for the excited level's tabulated quadrupole moment Q of +160 mb (Stone, IAEA, INDC(NDS)-0833, 2021).", "The isomer shift is against α-iron, at room temperature, from the density at the nucleus by a straight line that is fitted to the measured shifts of 37 sites.", "Where the asymmetry is near 1, the signs and Vzz's axis say little."], "structure": {"cell": {"a": 8.778, "b": 11.078, "c": 3.333}, "sites": [["Sc", "4g", 0.0567, 0.1289, 0], ["Sc", "4g", 0.1796, 0.415, 0], ["Fe", "4g", 0.1393, 0.6803, 0], ["B", "4h", 0.0178, 0.2881, 0.5], ["B", "4h", 0.0538, 0.5663, 0.5], ["B", "4h", 0.1037, 0.9717, 0.5], ["B", "4h", 0.1308, 0.816, 0.5], ["B", "4h", 0.2077, 0.2356, 0.5], ["B", "4h", 0.2492, 0.5805, 0.5]], "relaxed_in": "r²SCAN", "starting_structure": "a calculated one from the Open Quantum Materials Database"}, "values": {"sites": {"Fe": {"isomer_shift_mm_per_s": 0.14, "quadrupole_splitting_mm_per_s": -0.61, "Vzz_1e21_V_per_m2": -3.25, "asymmetry": 0.9, "Vzz_axis": "at 53° to its shortest bond (to B)"}}}, "ground_state": {"method": "r²SCAN", "program": "dft", "energy_above_hull_meV_per_atom": 0, "magnetic_order": "none"}, "notes_on_the_results": {"notes": ["By Löwdin's projections, Fe's d orbitals hold 6.81 electrons, and dxy + dx²−y² − (dxz + dyz)/2 − dz² is −0.14, with z along the axis of Vzz. These counts move charge from anions to cations, so they compare only between sites with like neighbours, and to about 0.03 electron. A positive imbalance makes Vzz more positive, but uneven p orbitals, which aren't counted, often outweigh it."]}, "run_times": {"this_property": ["r²SCAN single point with electric field gradients, 2 runs (36 atoms): 13 s (168 k-points) and 21 s (320 k-points) on 16 vCPUs (AMD EPYC).", "r²SCAN single point (36 atoms, 264 k-points): 28 s on 16 vCPUs (AMD EPYC).", "Together these used 17 vCPU-minutes."]}}